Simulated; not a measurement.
{"formula": "Co2Ge3Te3", "space_group": "R-3", "property": "point defect", "of": {"defect": "N on Te's site", "site": ["Te", "18f", 0.0545, 0.601, 0.6014]}, "method": {"name": "HSE06 supercell at one k-point, with the atoms held where r²SCAN left them after a search in PBEsol, and corrected for its size", "program": "VASP 6.6.1, with our DFT code for the band gap and the permittivities, and pydefect 0.10.1 for the correction", "known_error": "Only two deep acceptors' levels were checked, which were 0.06 and 0.13 eV deeper than measured."}, "notes": ["Each charge's spin was chosen at a k-point that splits degenerate levels, and in PBEsol unless another came close there, so a higher one may be the true one. Only the nearest neighbours are listed, so longer bonds may be left out.", "HSE06 may make the gap of a non-magnetic compound of Co far too wide, as it does pyrite's by over 1 eV, so levels may lie nearer one edge or both than is given."], "caution": "Some of these results are doubtful; see the notes after them.", "structure": {"cell": {"a": 12.328, "c": 15.104}, "sites": [["Co", "6c", 0, 0, 0.2444], ["Co", "18f", 0.0013, 0.499, 0.2472], ["Ge", "18f", 0.0052, 0.8407, 0.1609], ["Ge", "18f", 0.0509, 0.782, 0.4488], ["Te", "18f", 0.018, 0.1791, 0.3344], ["Te", "18f", 0.0545, 0.601, 0.6014]], "relaxed_in": "r²SCAN", "starting_structure": "a calculated one from the Materials Project"}, "values": {"host_band_gap_eV": 1.1}, "ground_state": {"method": "r²SCAN", "program": "our DFT code", "energy_above_hull_meV_per_atom": 0, "magnetic_order": "none"}, "notes_on_the_results": {"notes": ["Charges from +3 to −1 were calculated, in a supercell of 64 atoms whose images lie 12.3 Å apart. There, at one mean-value k-point, away from Γ, VASP relaxed 18 defect structures with PBEsol, and then, with r²SCAN, the best at each charge that the defect held. A relaxation stops, often at its first step in the second functional, once it is predicted to gain under 4 meV more in the first or 8 meV in the second, and that gain is counted. One that runs out of steps may have up to 50 meV left. The size correction (after Kumagai and Oba) uses a static permittivity of 30. Of two sites it is on the one that is lowest at a charge of −1, by 0.18 eV in PBEsol. Its other charges were started only there, and on another site its levels may differ.", "VASP then ran HSE06 on five of the defect's structures and on the perfect cell, with the atoms held. Those are the states that were stable in r²SCAN or might become so, and the hybrid hasn't tested any other charge. The valence-band top is the perfect cell's highest level, moved by r²SCAN's step from its k-point to the true top, and the gap of 1.1 eV is HSE06's by our DFT code. These values leave out spin–orbit coupling, which narrows the ground state's gap by 0.02 eV.", "As the Fermi level rises through the gap, the defect's charge seems to go from +1 to 0, then −1. (+1/0) isn't settled, and came out 0.33 eV above the valence-band top and 0.76 eV below the conduction-band bottom. (0/−1) isn't settled, and came out 0.68 eV above the valence-band top and 0.42 eV below the conduction-band bottom.", "Counting from the valence-band top, the study from r²SCAN's energies, in the same gap, has (+3/0) at 0.13 eV; (0/−1) at 0.64 eV.", "At a charge of −1, it has 2 Ge at 2.01 to 2.10 Å and 1 Co at 2.17 Å, where Te had 2 Co at 2.53 Å and 2 Ge at 2.75 to 2.93 Å (of which 1 Co is now 3.21 Å away), and lies 0.6 Å off the site. At a charge of 0, with one unpaired electron and 37% of the atoms' spin on two Co, it has 1 Ge at 1.99 Å and 2 Co at 2.01 Å, where Te had 2 Co at 2.53 Å and 2 Ge at 2.75 to 2.93 Å (of which 1 Ge is now 4.01 Å away), and lies 0.7 Å off the site. At a charge of +1, with two unpaired electrons, it has 2 Co at 1.90 to 2.03 Å and 1 Ge at 2.00 Å, where Te had 2 Co at 2.53 Å and 2 Ge at 2.75 to 2.93 Å (of which 1 Ge is now 4.02 Å away), and lies 0.7 Å off the site.", "At a charge of 0, HSE06 leaves a force of 0.8 eV/Å, net of any in the perfect cell, on an atom, so that state might gain up to some tenths of an eV by relaxing.", "At a charge of +1 and 0 the host's own atoms have taken moments in the hybrid, which the runs without spin lack. That can make it far too stable, so these levels and energies can't be trusted.", "The remaining notes are on the crystal's structure and ground state.", "Without spin–orbit coupling, a narrow gap in r²SCAN of a compound of Sb, Te, Hg or Tl can be too wide as well as too narrow."]}, "run_times": {"this_property": ["Our DFT code, HSE06 single point with band energies (32 atoms, 3×3×3 k-mesh, bands at 4 k-points): 8.6 min on 32 vCPUs (AMD EPYC).", "Our DFT code, HSE06 single point (32 atoms, 3×3×3 k-mesh): 4.8 min on 32 vCPUs (AMD EPYC).", "Our DFT code, r²SCAN single point with band energies (32 atoms, 32 k-points, bands at 4 k-points): 13 s on 16 vCPUs (AMD EPYC).", "Our DFT code, r²SCAN DFPT Γ-point phonons, permittivity and Born charges with their ground state (32 atoms, 54 k-points, further k-points of its own for the field's response): 16 min on 16 vCPUs (AMD EPYC).", "pydefect, finite-size charge corrections, 24 runs: 2 to 3 s each on 4 vCPUs (AMD EPYC), summing to 61 s.", "Its runs, timed or not, include those on the perfect crystal, and the semilocal search for the defect's structures."]}}